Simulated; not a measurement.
{"reaction": "[SiO₂F(OH)]²⁻ + HF ⇌ [SiO₂F₂]²⁻ + H₂O", "what": "Exchange of hydroxide, oxide or water for HF, to give Si(IV) with 2 × fluoride, at a net charge of −2", "ligand": {"name": "fluoride", "as_a_neutral_molecule": "HF", "SMILES_without_its_movable_protons,_and_with_its_donors_numbered": "[F-:1]"}, "about": "An equilibrium in water at 25 °C and infinite dilution, of the sort that decides what wet etches, cleans and polishes dissolve and keep in solution. A complex here has one central atom, and is given in its lowest form found, with whatever number of bound waters that has. Ions and ligands are crossed to fill series, so many of these species would really precipitate, polymerise or react further, or form too slowly to be seen, and none of that is considered.", "series": ["Exchange of hydroxide, oxide or water for HF, to give M(IV) with 2 × fluoride, at a net charge of −2", "Exchange of hydroxide, oxide or water for L, with a charge of 0, to give Si(IV) with 2 × L, at a net charge of −2", "Exchange of hydroxide, oxide or water for HF, to give Si(IV) with n × fluoride, at a net charge of −2", "Exchange of hydroxide, oxide or water for HF, to give Si(IV) with 2 × fluoride, at a net charge of q"], "method": {"solvent": "There are two models of the water, both inside a continuum. The fuller one gives each solute 12 explicit outer waters, beyond any that are bound to its centre. The other has no outer waters. The continuum has no hydrogen bonds, and hydrates small or highly charged ions too weakly, so without outer waters a reaction that neutralises charge is often too favourable by many powers of ten.", "structures": "The learned potential OrbMol-v2, with a cheap continuum and corrections from DFT, searched the number of bound waters, the donors, the protons' places, the shape and the conformation. The lowest forms were then relaxed in B3LYP-D4 by PySCF, in C-PCM water with SMD's radii, with def2-SVP on H to F, def2-TZVP on heavier atoms (less the main groups' f functions), and diffuse functions on N, chalcogens and halogens. They were ranked by their free energy in ωB97M-V, the main method, less 8 kJ/mol for each bound water, which is our estimate of its gain from outer waters. The lowest was given outer waters, as were any close second and any likely form with one or two more bound waters, which may last only among outer ones. The lowest of those was then taken, by that method and the potential's vibrations, or by DFT's own where those were in doubt. It's used in every method. The model with no outer waters uses the form from which that cluster was begun, which needn't be its own lowest. Except under its clusters, a species is described below as it is with no outer waters.", "outer_waters": "The learned potential searched about 250 arrangements of the outer waters on that form, and B3LYP-D4 relaxed the whole of the likeliest cluster in which the solute keeps its protons and ligands. Its vibrations are from one-sided differences of DFT's forces, less the potential's estimate of their anharmonic error. A solute X has the chemical potential of X(H₂O)₁₂, less that of (H₂O)₁₂ at a twelfth of the liquid's concentration. One minimum so stands for the liquid's many arrangements. Bound waters may come off as it relaxes, which leaves more than 12 outer ones, and those further ones are subtracted at water's own chemical potential. The solute's conformation isn't searched again among the waters, so it may keep an inner hydrogen bond that they would really open. A free ligand, or an ion with only water's ligands, usually has the mean of two or three independent searches. Any CCSD(T) value with outer waters is ωB97M-V's, plus what CCSD(T) changes in the reaction without them, in which each proton is for this counted as H₃O⁺ less H₂O. There is none if a species has another form among the waters.", "free_energies": "All methods share the terms for nuclear motion: a rigid rotor with B3LYP-D4's unscaled harmonic vibrations, from differences of its forces, with Grimme's free-rotor entropy for modes under about 100 cm⁻¹. Small imaginary wavenumbers, which waters' nearly free turns often give, count as real. The terms include the spin's multiplicity and the symmetry number, which for a complex and its clusters is that of its donors on the nearest ideal polyhedron, halved if it's chiral and its ligand isn't. A linear complex has the whole molecule's, if that is larger. Other forms, conformers and orbital degeneracy aren't counted. Solutes are at 1 mol/L, and water is the pure liquid.", "energies": "Final energies are single points by PySCF, in the def2-TZVPD basis with density fitting, in SMD's continuum of water at 25 °C, with SMD18's radii for Br and I and at least 2 Å for each metal. Elements past Kr have def2's scalar-relativistic core potentials, and there is no other relativity, no spin–orbit coupling and no counterpoise correction. The second continuum is C-PCM, with 1.2 times the van der Waals radii (1.32 Å for H, and at least 2.4 Å for metals) and no surface tensions. The values in a vacuum are on the same structures. There most ions with two or more negative charges don't bind their last electrons, which only the basis holds in. CCSD(T) is a composite estimate of its basis limit in a vacuum, with ωB97M-V's solvation energy added: Hartree–Fock in quadruple zeta, MP2's correlation extrapolated from triple and quadruple zeta (both by PySCF), and Psi4's DLPNO-CCSD(T) less its local MP2 in triple zeta, with its normal cut-offs, but for a tight one on pairs and looser ones on triples. The bases are jun-cc-pV(n+d)Z for H, B to F and Al to Cl, cc-pwCVnZ for the d block, and aug-cc-pwCVnZ less its highest diffuse shell for the heavier p block, with core potentials from Cu on. The d block's outer cores and the heavier p block's d shells are correlated, and other cores are frozen. On 14 small reactions of ours, the local approximation was 0.014 eV (0.6% of their mean size) from canonical CCSD(T) on average, and at most 0.04 eV (3%), and bound every complex a little too weakly.", "water": "With outer waters, a water molecule's chemical potential is the step from (H₂O)₁₂ to (H₂O)₁₃, by the means of about 16 searches of each. Without them, it's that of one molecule in the continuum, at 55.34 mol/L.", "properties": "Charges, spins and Wiberg's bond orders are of ωB97M-V's orbitals in SMD, in intrinsic atomic orbitals that are built on the free atoms' Hartree–Fock orbitals. The frontier levels are that calculation's too, where the lowest empty one is often a diffuse state, and the dipole is about the centre of mass.", "tests": "Of 464 species that were searched again with twice the starts, 13 came out over 14 kJ/mol lower with outer waters, which is 2.5 powers of ten in a constant, and 13 as much higher. The largest fall was 25 kJ/mol. Of 925 searches of outer waters on ions that had several, 1 ended over 25 kJ/mol above their middle one, or the lower of two. Such a stray is left out, but wouldn't be noticed in a complex with a ligand, which nearly always has only one. In 189 reactions with no outer waters, ωB97M-V/def2-QZVPPD was 2.9 kJ/mol from the main method on average (4.2% of their free energies' mean size). In 189 reactions with no outer waters, ωB97M-V by Psi4 was 0.9 kJ/mol from the main method on average (1.3% of their free energies' mean size).", "runs": "The runs below include those on rival forms, whose warnings needn't apply to the forms that are used."}, "results": [{"model": "with 12 outer waters", "equation": "[SiO₂F(OH)]²⁻ + HF ⇌ [SiO₂F₂]²⁻ + H₂O", "known_error": "We found too few measured constants of this sort to check it. As a rough guide, this is the check of our binding constants. Against 553 binding constants that were measured, or follow from measured constants, ωB97M-V's values with 12 outer waters were 2.5 powers of ten off on average (50% of their mean size), with a mean error of +1.8.", "scatter": "Independent searches of one solute's outer waters scatter by about 6 kJ/mol, which here is a standard deviation of about 1.5 in the value.", "log₁₀ K of exchange": {"ωB97M-V": 6.0, "PBE0-D3(BJ)": 4.6, "r²SCAN-D4": 4.3, "CCSD(T)": 5.9}, "agreement": "The 4 methods agree in sign, and span 1.7, or 28% of ωB97M-V's value. They share the structures and the model of the water, whose errors aren't in that spread."}, {"model": "with no outer waters", "equation": "[SiO₂F(OH)]²⁻ + HF ⇌ [SiO₂F₂]²⁻ + H₂O", "known_error": "We found too few measured constants of this sort to check it. As a rough guide, this is the check of our binding constants. Against 553 binding constants that were measured, or follow from measured constants, ωB97M-V's values with no outer waters were 9.3 powers of ten off on average (185% of their mean size), with a mean error of +9.3.", "log₁₀ K of exchange": {"ωB97M-V": 9.3, "PBE0-D3(BJ)": 9.2, "r²SCAN-D4": 9.6, "LC-ωPBE-D3(BJ)": 9.2, "CCSD(T)": 9.2}, "agreement": "The 5 methods agree in sign, and span 0.4, or 4% of ωB97M-V's value. They share the structures and the model of the water, whose errors aren't in that spread.", "in_another_continuum": {"ωB97M-V in C-PCM": 9.7}}], "free_energy's_parts_kJ_per_mol": {"ωB97M-V energy in a vacuum": -80.1, "ωB97M-V SMD solvation": 15.2, "B3LYP-D4 nuclear motion, with spin and symmetry": 12.0, "total with no outer waters": -52.9, "ωB97M-V change to the model with outer waters": 18.7, "total with 12 outer waters": -34.3}, "species": [{"species": "[SiO₂F(OH)]²⁻", "spin": "singlet", "coordination_number": 4, "shape": "tetrahedral", "bonds_to_the_centre": [{"donor": "F", "B3LYP-D4_lengths_Å": [1.686], "ωB97M-V_bond_orders": [0.5]}, {"donor": "O", "B3LYP-D4_lengths_Å": [1.587, 1.589], "ωB97M-V_bond_orders": [1.02, 1.02]}, {"donor": "OH", "B3LYP-D4_lengths_Å": [1.704], "ωB97M-V_bond_orders": [0.61]}], "ωB97M-V_charges_e": {"Si": 1.81, "F": -0.65, "O, on average": -1.29, "OH": -0.57}, "most_positive_proton": {"on": "O", "ωB97M-V_charge_e": 0.396, "B3LYP-D4_bond_length_Å": 0.968}, "ωB97M-V_levels_eV": {"highest filled": -8.756, "lowest empty": 0.951}, "ωB97M-V_dipole_D": 6.47, "ωB97M-V_SMD_solvation_energy_kJ_per_mol": -1006.4, "CCSD_T1_diagnostic": 0.0166, "B3LYP-D4_zero_point_energy_kJ_per_mol": 59.8, "symmetry_number": 1, "searched": {"relaxations by the learned potential": 264, "constitutions ranked by DFT": 7, "forms that DFT began to relax": 8}, "other_forms": [{"form": "[SiF(OH)₅]²⁻", "spin": "singlet", "shape": "octahedral", "donors": {"F": 1, "OH": 5}, "free_energy_above_it_with_no_outer_waters_kJ_per_mol": {"ωB97M-V": 26.3, "PBE0-D3(BJ)": 33.9, "r²SCAN-D4": 24.3, "LC-ωPBE-D3(BJ)": 31.6}}], "forms_compared_with_outer_waters": {"about": "Each is from its own search, and as DFT left it. Their free energies are by ωB97M-V and the learned potential's vibrations, and are unsure by about 10 kJ/mol. ", "forms": [{"form": "[SiO₂F(OH)]²⁻", "spin": "singlet", "shape": "tetrahedral", "donors": {"F": 1, "O": 2, "OH": 1}, "free_energy_kJ_per_mol": 0}, {"form": "[SiF(OH)₅]²⁻", "spin": "singlet", "shape": "octahedral", "donors": {"F": 1, "OH": 5}, "free_energy_kJ_per_mol": 40}]}, "its_clusters_with_outer_waters": [{"hydrogen_bonds_given_to_the_outer_waters": 1, "hydrogen_bonds_taken_from_them": 7, "ωB97M-V_charge_on_them_e": -0.61, "B3LYP-D4_bonds_to_the_centre_Å": {"F": [1.648], "O": [1.599, 1.601], "OH": [1.669]}, "ωB97M-V_chemical_potential_less_that_with_no_outer_waters_kJ_per_mol": -75.8}]}, {"species": "HF", "spin": "singlet", "most_positive_proton": {"on": "F", "ωB97M-V_charge_e": 0.511, "B3LYP-D4_bond_length_Å": 0.936}, "ωB97M-V_most_negative_donor's_charge_e": -0.51, "ωB97M-V_levels_eV": {"highest filled": -14.327, "lowest empty": 2.126}, "ωB97M-V_dipole_D": 2.17, "ωB97M-V_SMD_solvation_energy_kJ_per_mol": -17.9, "CCSD_T1_diagnostic": 0.01, "B3LYP-D4_zero_point_energy_kJ_per_mol": 23.4, "symmetry_number": 1, "searched": {"relaxations by the learned potential": 88, "constitutions ranked by DFT": 1, "forms that DFT began to relax": 1}, "its_clusters_with_outer_waters": [{"hydrogen_bonds_given_to_the_outer_waters": 1, "hydrogen_bonds_taken_from_them": 2, "ωB97M-V_charge_on_them_e": 0.17, "ωB97M-V_chemical_potential_less_that_with_no_outer_waters_kJ_per_mol": -12.1}, {"hydrogen_bonds_given_to_the_outer_waters": 1, "hydrogen_bonds_taken_from_them": 1, "ωB97M-V_charge_on_them_e": 0.16, "ωB97M-V_chemical_potential_less_that_with_no_outer_waters_kJ_per_mol": -9.1}, {"hydrogen_bonds_given_to_the_outer_waters": 1, "hydrogen_bonds_taken_from_them": 2, "ωB97M-V_charge_on_them_e": 0.17, "ωB97M-V_chemical_potential_less_that_with_no_outer_waters_kJ_per_mol": -8.6}]}, {"species": "[SiO₂F₂]²⁻", "spin": "singlet", "coordination_number": 4, "shape": "tetrahedral", "bonds_to_the_centre": [{"donor": "F", "B3LYP-D4_lengths_Å": [1.671, 1.671], "ωB97M-V_bond_orders": [0.52, 0.52]}, {"donor": "O", "B3LYP-D4_lengths_Å": [1.581, 1.581], "ωB97M-V_bond_orders": [1.04, 1.04]}], "ωB97M-V_charges_e": {"Si": 1.85, "F, on average": -0.65, "O, on average": -1.28}, "ωB97M-V_levels_eV": {"highest filled": -8.881, "lowest empty": 0.983}, "ωB97M-V_dipole_D": 5.22, "ωB97M-V_SMD_solvation_energy_kJ_per_mol": -978.4, "CCSD_T1_diagnostic": 0.0158, "B3LYP-D4_zero_point_energy_kJ_per_mol": 30.7, "symmetry_number": 2, "searched": {"relaxations by the learned potential": 264, "constitutions ranked by DFT": 6, "forms that DFT began to relax": 6}, "other_forms": [{"form": "[SiF₂(OH)₄]²⁻", "spin": "singlet", "shape": "octahedral", "donors": {"F": 2, "OH": 4}, "free_energy_above_it_with_no_outer_waters_kJ_per_mol": {"ωB97M-V": 6.1, "PBE0-D3(BJ)": 13.9, "r²SCAN-D4": 4.1, "LC-ωPBE-D3(BJ)": 10.3}}, {"form": "[SiOF₂(OH)₂]²⁻", "spin": "singlet", "shape": "trigonal bipyramidal", "donors": {"F": 2, "OH": 2, "O": 1}, "free_energy_above_it_with_no_outer_waters_kJ_per_mol": {"ωB97M-V": 12.0, "PBE0-D3(BJ)": 15.9, "r²SCAN-D4": 11.3, "LC-ωPBE-D3(BJ)": 13.1}}], "B3LYP-D4_harmonic_wavenumbers_cm⁻¹": "274 282 392 404 411 674 685 940 1067", "B3LYP-D4_atoms_Å": "Si 0.000 0.000 0.000; F -0.338 1.615 0.264; F -0.724 -0.116 -1.502; O -0.836 -0.860 1.030; O 1.563 -0.160 -0.182", "forms_compared_with_outer_waters": {"about": "Each is from its own search, and as DFT left it. Their free energies are by ωB97M-V and the learned potential's vibrations, and are unsure by about 10 kJ/mol. ", "forms": [{"form": "[SiO₂F₂]²⁻", "spin": "singlet", "shape": "tetrahedral", "donors": {"F": 2, "O": 2}, "free_energy_kJ_per_mol": 0}, {"form": "[SiF₂(OH)₄]²⁻", "spin": "singlet", "shape": "octahedral", "donors": {"F": 2, "OH": 4}, "free_energy_kJ_per_mol": 32}]}, "its_clusters_with_outer_waters": [{"hydrogen_bonds_given_to_the_outer_waters": 0, "hydrogen_bonds_taken_from_them": 7, "ωB97M-V_charge_on_them_e": -0.62, "B3LYP-D4_bonds_to_the_centre_Å": {"F": [1.637, 1.638], "O": [1.582, 1.594]}, "ωB97M-V_chemical_potential_less_that_with_no_outer_waters_kJ_per_mol": -76.2}], "the_first_cluster's_B3LYP-D4_atoms_Å": "Si 0.000 0.000 0.000; F -1.167 0.851 -0.769; F 0.291 -1.164 -1.115; O -0.639 -0.684 1.290; O 1.292 0.897 0.164; O 1.295 3.333 1.204; H 1.262 2.414 0.803; H 0.921 3.212 2.113; O -2.569 -2.544 0.699; H -1.866 -1.877 0.906; H -2.093 -3.387 0.652; O 0.581 -2.983 2.035; H 0.283 -3.170 2.938; H 0.117 -2.138 1.784; O 3.021 0.407 2.106; H 3.500 1.259 2.180; H 2.386 0.557 1.344; O -1.106 4.165 0.151; H -1.138 5.132 0.119; H -0.193 3.948 0.471; O 0.635 0.180 3.572; H 0.125 -0.133 2.782; H 1.552 0.252 3.224; O 3.953 3.077 1.924; H 3.020 3.280 1.662; H 4.093 3.570 2.747; O 3.310 -2.366 1.990; H 2.353 -2.596 2.023; H 3.321 -1.386 2.048; O -2.359 3.218 2.480; H -2.009 3.538 1.618; H -2.558 2.259 2.349; O 0.129 2.896 3.667; H -0.792 3.020 3.331; H 0.262 1.916 3.685; O -2.844 0.514 2.247; H -2.988 0.148 3.132; H -2.019 0.063 1.913; O 3.024 1.641 -1.704; H 2.359 1.346 -1.018; H 3.708 2.100 -1.196"}], "run_times": ["a search by a learned potential (OrbMol-v2, with a cheap continuum), with single points by B3LYP-D4 in C-PCM water in PySCF, 4 runs (2 to 12 atoms): 18 to 76 s each on 8 vCPUs (AMD EPYC).", "relaxation of the likeliest forms by B3LYP-D4 in C-PCM water, in PySCF, 5 runs (2 to 12 atoms): 16 to 171 s each on 4 vCPUs (AMD EPYC, Intel Xeon).", "a search by a learned potential (OrbMol-v2, with a cheap continuum), with single points and forces by B3LYP-D4 in C-PCM water in PySCF, 2 runs (11 to 12 atoms): 76 to 120 s each on 8 vCPUs (AMD EPYC, Intel Xeon).", "vibrations by B3LYP-D4 in C-PCM water, in PySCF, 7 runs (2 to 12 atoms): 5 to 241 s each on 4 vCPUs (AMD EPYC, Intel Xeon).", "def2-TZVPD single points in PySCF, in four functionals in SMD water, and in ωB97M-V also in C-PCM and a vacuum, 9 runs (2 to 12 atoms): 9 to 201 s each on 4 vCPUs (AMD EPYC).", "a search of outer waters by a learned potential (OrbMol-v2, with a cheap continuum), 7 runs (38 to 48 atoms): 374 to 1,073 s each on 32 vCPUs (AMD EPYC, Intel Xeon).", "relaxation with outer waters by B3LYP-D4 in C-PCM water, in PySCF, 7 runs (38 to 48 atoms): 313 to 727 s each on 16 vCPUs (AMD EPYC, Intel Xeon).", "def2-TZVPD single points in PySCF, in three functionals in SMD water, 4 runs (41 to 48 atoms): 465 to 855 s each on 16 vCPUs (AMD EPYC).", "vibrations with outer waters by B3LYP-D4 in C-PCM water, in PySCF, 5 runs (38 to 42 atoms): 856 to 1,537 s each on 32 vCPUs (AMD EPYC).", "def2-TZVPD single points in PySCF, in three functionals in SMD water, 3 runs (38 atoms): 551 to 857 s each on 8 vCPUs (AMD EPYC, Intel Xeon)."]}